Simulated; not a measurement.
{"formula": "Ba3Ce2NpN6", "space_group": "C2/m", "property": "magnetic ground state among collinear orders", "method": {"name": "r²SCAN", "program": "dft", "known_error": "On compounds of Ce, Yb and the actinides in our tests, it told rightly whether a magnet has a net moment or is an antiferromagnet in 29 of 41, and gave moments to 30 of 43 that have no magnetic order."}, "notes": ["The moments are spins alone, and a site's is that within a sphere whose radius is about 0.4 of its atom's shortest bond.", "A label such as Ba1 counts that element's sites, in the structure's order.", "The values with spin–orbit coupling rest on a further run, with no atom moved and the spins started along c. All the others leave it out. A small change in an actinide's spin doesn't show that the coupling matters little.", "The polarisation is averaged over about 0.1 eV.", "r²SCAN leaves the 4f electron of trivalent Ce at the Fermi level, which can make an insulator a metal. A partly filled 4f shell has several states in r²SCAN, and a calculation can end in one that is up to 0.1 eV per atom above the lowest.", "A partly filled 5f shell has several states in r²SCAN, and a calculation can end in one that is up to 0.1 eV per atom above the lowest, with another gap and another ranking of the magnetic orders. In our tests, r²SCAN's volumes for metals with moments on uranium, plutonium or americium ran from 6% too small to 15% too large.", "The moments on neptunium are the spins alone, without the orbital moment, which opposes the spin and is usually as large or larger. The real moments on neptunium, and their order, may be quite different, and in many such metals they vanish.", "DFT can miss strong correlation in the 5f bands of neptunium, so the real states at the Fermi level may be quite different.", "r²SCAN can give a metal moments that are too large, or that the real one lacks, and can choose the wrong order.", "The moment on Ce is the spin alone, without the orbital moment, which opposes the spin and is usually larger."], "caution": "Some of these results are doubtful; see the notes after them.", "values": {"magnetic_order": "ferromagnetic", "kind_of_order_is_decided_in_this_method": false, "net_moment_μB_per_formula_unit": 2.3, "magnetisation_T": 0.12, "site_moments_μB": {"Ba1": 0.03, "Ba2": 0.03, "Ce": 0.42, "Np": 1.23, "N1": -0.08, "N2": -0.08}, "spin_polarisation_at_fermi_level_percent": 65, "with_spin_orbit": {"sizes_of_spin_moments_μB": {"Ce": 0.4, "Np": 1.11}, "net_spin_moment_μB_per_formula_unit": 2.25}, "without_it_on_the_same_k_points": {"sizes_of_spin_moments_μB": {"Ce": 0.42, "Np": 1.24}, "net_spin_moment_μB_per_formula_unit": 2.38}, "list_of_orders": [{"order": "parallel spins", "energy_meV_per_magnetic_atom": 0}, {"order": "Ce opposed to Np (spins opposed in none of the Np–Np pairs at 6.29 Å, none at 6.69 Å, none of the Ce–Ce pairs at 3.61 Å and all of the Ce–Np pairs at 3.63 Å)", "energy_meV_per_magnetic_atom": 1.9}, {"order": "spins opposed in none of the Np–Np pairs at 6.29 Å, all at 6.69 Å, none of the Ce–Ce pairs at 3.61 Å and all of the Ce–Np pairs at 3.63 Å", "energy_meV_per_magnetic_atom": 3.8}, {"order": "spins opposed in all of the Np–Np pairs at 6.29 Å, none at 6.69 Å, none of the Ce–Ce pairs at 3.61 Å and 1/3 of the Ce–Np pairs at 3.63 Å", "energy_meV_per_magnetic_atom": 10.6}]}, "structure": {"cell": {"a": 6.301, "b": 10.879, "c": 6.695, "beta": 108.24}, "sites": [["Ba", "2a", 0, 0, 0], ["Ba", "4g", 0, 0.3302, 0], ["Ce", "4h", 0, 0.1661, 0.5], ["Np", "2d", 0, 0.5, 0.5], ["N", "4i", 0.2575, 0, 0.6855], ["N", "8j", 0.2107, 0.3494, 0.6785]], "relaxed_in": "r²SCAN", "starting_structure": "a calculated one from the Alexandria database"}, "ground_state": {"method": "r²SCAN", "program": "dft", "energy_above_hull_meV_per_atom": 17}, "notes_on_the_results": {"notes": ["By their coarse meshes of k-points, the list's energies can be several meV off.", "The magnetic order is undecided, since the lowest states are too close to rank with confidence. One of them has a net moment of 0.2 μB per formula unit, and the values are for another.", "This is the lowest state found from 14 collinear starts. The list's distances and energies, per Np, are from rougher runs with fewer k-points, on the structure relaxed from parallel spins. With the full k-points, and relaxed only where that promised a gain, the best other state lies 1.0 meV per Np higher. The list leaves out further states, from +9.5 up."]}}